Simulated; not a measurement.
{"material": "amorphous Hf₇₁Al₂₂Sc₇ oxynitride with 25% N", "family": "amorphous high-κ oxides", "design": {"base": "Hf", "second": "Al", "second_percent": 22, "third": "Sc", "third_percent": 7, "fourth": null, "fourth_percent": 0, "nitrogen": 25}, "nominal_atomic_percent": {"Al": 8.31, "Hf": 26.8, "N": 15.56, "O": 46.69, "Sc": 2.64}, "method": "One cell of this glass, which learned potentials quenched from the melt and DFT then relaxed. One cell's values scatter about the glass's. Springs kept the hot anions from pairing. So fast a quench leaves more disorder than a real glass has, and the composition may really crystallise or unmix. VASP then calculated the cells in r²SCAN+rVV10 at one k-point, without spin. A cell counts as relaxed if no force is over 0.15 eV/Å. A learned potential proposes how the ions follow a strain or a field, and directions in which it slides are pinned. That can leave one cell's modulus a fifth too high. The moduli are Voigt's averages, an upper bound. Neighbours are counted within 1.32 times the cation's usual distance to its three nearest anions, and their means are over the cations. The mean bond length averages each kind of bond's median. The formation energy is from the elements' crystals and molecules, whose runs had their own cutoff and k-meshes, with no correction. The electrons' responses are plain r²SCAN's. The spectrum is of independent electrons on a finer mesh, with the empty bands raised by HSE06's shift. Tauc's line is fitted where α is 30,000 to 200,000 per cm, and no gap is given where it ends well below the cells' lowest transitions. The index is at 633 nm, from ε∞ in a finite field, with that spectrum's dispersion.", "check_against_measurements": {"summary": "Against measurements on dense films and bulk glasses of oxides and oxynitrides, this method's mean error, and its root-mean-square error in a change, were: density 1% low and 5% (45 cases); Young's modulus 18% low and 21% (29 cases); index 1% high and 3% (34 cases); dielectric constant κ 3% low and 37% (76 cases); Tauc gap 13% low and 23% (31 cases, and 1 with no value). Over amorphous materials of all sorts, they were 1% high and 2% for 50 bond lengths, and 1% high and 13% for 53 coordination numbers. No formation energy or thermal conductivity was compared.", "properties": {"density": {"bar": "met", "least_change_taken_as_resolved": "12%"}, "Young's modulus": {"bar": "missed, with an error in a change of 21% (23% among films), against a bar of 11% and 64% for predicting no change", "least_change_taken_as_resolved": "26%"}, "refractive index": {"bar": "missed, with an error in a change of 4.1% among films, against a bar of 3.5% and 19% for predicting no change", "least_change_taken_as_resolved": "7%"}, "dielectric constant κ": {"bar": "missed, with an error in a change of 37% (45% among films), against a bar of 15% and 90% for predicting no change", "least_change_taken_as_resolved": "57%"}, "Tauc gap": {"bar": "missed, with an error in a change of 23%, against a bar of 9% and 39% for predicting no change", "least_change_taken_as_resolved": "26%"}, "mean bond length": {"bar": "missed, with an error in a change of 2.7% among films, against a bar of 2% and 22% for predicting no change", "least_change_taken_as_resolved": "4%"}, "mean coordination number": {"bar": "missed, with an error in a change of 13% (15% among films), against a bar of 10% and 69% for predicting no change", "least_change_taken_as_resolved": "17%"}}}, "atoms_in_the_cell": {"Al": 9, "Hf": 27, "N": 16, "O": 48, "Sc": 3}, "density_g_per_cm3": 8.132, "youngs_modulus_gpa": 152.587, "mean_coordination": 5.615, "mean_bond_length_angstrom": 2.069, "formation_energy_ev_per_atom": -3.093, "bulk_modulus_gpa": 138.744, "shear_modulus_gpa": 57.943, "failures": [], "structure_from_the_learned_potential": {"cubic_cell_side_angstrom": 10.816, "positions_angstrom": {"Al": [[4.987, 8.65, 2.093], [1.83, 5.454, 1.919], [7.985, 1.681, 4.524], [10.207, 10.592, 7.44], [3.044, 10.52, 8.986], [4.52, 3.143, 4.538], [10.289, 2.094, 5.674], [6.302, 6.155, 8.799], [1.772, 8.582, 6.969]], "Hf": [[1.354, 7.777, 10.155], [5.22, 0.68, 0.73], [6.146, 3.452, 9.406], [9.508, 4.521, 10.462], [2.021, 10.207, 2.166], [1.098, 2.62, 8.406], [5.509, 0.905, 6.956], [7.632, 9.508, 6.107], [1.157, 4.146, 4.572], [3.821, 5.171, 6.589], [2.462, 0.559, 5.841], [0.23, 10.722, 10.57], [10.349, 1.991, 2.273], [8.824, 4.521, 6.883], [6.184, 6.21, 4.423], [10.429, 9.93, 4.199], [4.63, 8.245, 6.637], [0.687, 5.765, 7.769], [7.961, 10.471, 1.786], [10.01, 7.641, 1.563], [6.772, 6.741, 0.826], [9.242, 7.815, 8.869], [3.488, 4.767, 9.841], [2.618, 7.624, 4.427], [6.128, 9.239, 9.5], [2.929, 2.748, 1.277], [6.341, 3.381, 1.732]], "N": [[5.681, 5.35, 10.39], [3.138, 9.274, 5.672], [8.814, 9.467, 7.726], [4.886, 2.656, 0.145], [7.88, 3.255, 10.445], [10.217, 3.823, 8.469], [7.251, 7.542, 9.456], [10.766, 5.088, 5.888], [10.302, 8.824, 10.373], [0.074, 9.46, 2.274], [9.003, 0.582, 3.325], [5.86, 9.765, 7.441], [0.97, 6.753, 1.039], [4.306, 6.726, 5.096], [10.339, 2.957, 4.05], [1.127, 2.112, 6.395]], "O": [[7.04, 5.203, 2.375], [4.524, 10.561, 9.933], [6.669, 1.732, 8.363], [5.903, 10.136, 2.247], [3.545, 0.793, 1.803], [7.377, 2.999, 3.527], [2.158, 4.309, 7.821], [4.572, 3.98, 8.168], [1.457, 0.214, 4.031], [2.147, 3.228, 10.241], [2.433, 6.295, 9.346], [4.584, 3.178, 2.789], [1.825, 5.901, 3.636], [3.313, 8.692, 2.727], [9.781, 6.388, 3.181], [9.397, 0.805, 0.628], [9.249, 6.563, 7.225], [1.674, 0.757, 9.365], [8.04, 8.475, 1.553], [5.311, 8.281, 0.371], [10.101, 0.888, 8.841], [3.266, 4.892, 1.057], [3.032, 3.865, 5.187], [0.564, 7.866, 8.066], [6.941, 0.551, 5.469], [4.921, 6.595, 7.809], [8.882, 8.725, 4.713], [4.342, 1.545, 5.3], [2.034, 9.596, 0.157], [5.789, 7.245, 2.704], [5.484, 4.412, 5.332], [6.52, 7.86, 5.656], [7.126, 10.61, 10.503], [8.722, 6.162, 0.519], [1.522, 3.668, 2.435], [9.75, 0.386, 5.826], [2.298, 6.712, 6.585], [8.607, 2.677, 6.003], [8.08, 5.49, 5.062], [0.667, 8.233, 5.094], [10.509, 6.151, 9.544], [9.794, 3.726, 1.488], [1.057, 10.234, 6.988], [6.904, 1.475, 1.554], [7.22, 4.82, 8.076], [3.584, 0.737, 7.598], [1.143, 1.199, 1.299], [3.023, 8.859, 8.347]], "Sc": [[8.295, 1.366, 9.713], [8.84, 4.573, 3.337], [9.823, 6.89, 5.161]]}}, "structure_relaxed_by_dft": {"cubic_cell_side_angstrom": 10.812, "positions_angstrom": {"Al": [[4.987, 8.654, 2.094], [1.803, 5.404, 1.943], [7.966, 1.688, 4.519], [10.197, 10.582, 7.455], [3.057, 10.515, 8.959], [4.529, 3.155, 4.542], [10.243, 2.085, 5.695], [6.285, 6.161, 8.809], [1.761, 8.586, 6.942]], "Hf": [[1.363, 7.757, 10.157], [5.239, 0.678, 0.719], [6.149, 3.454, 9.402], [9.516, 4.533, 10.46], [2.036, 10.203, 2.159], [1.111, 2.616, 8.381], [5.501, 0.916, 6.946], [7.634, 9.523, 6.117], [1.146, 4.075, 4.61], [3.824, 5.174, 6.597], [2.474, 0.555, 5.812], [0.241, 10.719, 10.564], [10.368, 1.988, 2.275], [8.816, 4.535, 6.88], [6.184, 6.228, 4.428], [10.429, 9.941, 4.216], [4.615, 8.253, 6.619], [0.707, 5.777, 7.762], [7.96, 10.48, 1.793], [10.003, 7.633, 1.58], [6.768, 6.746, 0.83], [9.24, 7.809, 8.887], [3.491, 4.755, 9.848], [2.604, 7.596, 4.402], [6.126, 9.242, 9.487], [2.917, 2.714, 1.261], [6.306, 3.386, 1.746]], "N": [[5.66, 5.346, 10.393], [3.116, 9.277, 5.637], [8.794, 9.471, 7.76], [4.872, 2.654, 0.15], [7.9, 3.243, 10.427], [10.24, 3.843, 8.457], [7.244, 7.538, 9.475], [10.777, 5.1, 5.881], [10.307, 8.817, 10.394], [0.079, 9.453, 2.29], [8.996, 0.591, 3.336], [5.853, 9.773, 7.424], [0.981, 6.734, 1.055], [4.3, 6.724, 5.086], [10.273, 2.952, 4.066], [1.123, 2.153, 6.338]], "O": [[7.042, 5.205, 2.359], [4.525, 10.558, 9.915], [6.653, 1.715, 8.379], [5.914, 10.133, 2.246], [3.556, 0.774, 1.789], [7.348, 3.008, 3.533], [2.177, 4.306, 7.807], [4.591, 3.973, 8.161], [1.444, 0.258, 3.999], [2.132, 3.21, 10.217], [2.454, 6.29, 9.333], [4.561, 3.168, 2.792], [1.816, 5.847, 3.657], [3.314, 8.685, 2.721], [9.779, 6.368, 3.183], [9.406, 0.804, 0.639], [9.274, 6.555, 7.24], [1.682, 0.735, 9.339], [8.047, 8.472, 1.549], [5.308, 8.292, 0.373], [10.112, 0.909, 8.836], [3.232, 4.848, 1.064], [3.054, 3.882, 5.188], [0.572, 7.884, 8.072], [6.929, 0.558, 5.469], [4.922, 6.599, 7.799], [8.89, 8.726, 4.729], [4.332, 1.549, 5.283], [2.033, 9.578, 0.161], [5.793, 7.251, 2.702], [5.498, 4.421, 5.341], [6.518, 7.876, 5.649], [7.122, 10.603, 10.507], [8.725, 6.168, 0.509], [1.489, 3.601, 2.453], [9.717, 0.381, 5.847], [2.305, 6.729, 6.57], [8.573, 2.685, 6.024], [8.086, 5.495, 5.061], [0.666, 8.227, 5.105], [10.537, 6.174, 9.55], [9.788, 3.713, 1.479], [1.043, 10.243, 6.954], [6.913, 1.486, 1.553], [7.233, 4.843, 8.09], [3.576, 0.747, 7.579], [1.155, 1.186, 1.271], [3.041, 8.863, 8.307]], "Sc": [[8.297, 1.357, 9.715], [8.826, 4.552, 3.328], [9.823, 6.888, 5.155]]}}, "run_times": ["melt and quench on the learned potential PET-MAD-S 1.6 (with VASP's single points, to correct its pressure), 6 runs (98 to 103 atoms): 4,948 to 5,575 s each on 4 vCPUs (Intel Xeon).", "r²SCAN+rVV10 relaxation in VASP, 6 runs (98 to 103 atoms): 362 to 1,461 s each on 16 vCPUs (AMD EPYC, Intel Xeon).", "r²SCAN response to a field in VASP, 4 runs (98 to 103 atoms): 1,671 to 4,203 s each on 16 vCPUs (AMD EPYC).", "r²SCAN+rVV10 force constants in VASP, 4 runs (98 to 103 atoms): 731 to 969 s each on 16 vCPUs (AMD EPYC).", "r²SCAN+rVV10 elastic constants in VASP, 6 runs (98 to 103 atoms): 872 to 1,999 s each on 16 vCPUs (AMD EPYC).", "HSE06 levels in VASP, 4 runs (98 to 103 atoms): 245 to 318 s each on 16 vCPUs (AMD EPYC).", "r²SCAN optical spectrum in VASP, 4 runs (98 to 103 atoms): 782 to 1,816 s each on 16 vCPUs (AMD EPYC)."]}